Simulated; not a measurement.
{"formula": "Li3Cr2O5", "space_group": "P-1", "property": "orbital make-up of the electronic states", "method": {"name": "r²SCAN+U (U = 1 eV on Cr), with Löwdin's projections of the states", "program": "our DFT code", "known_error": "In our tests on eleven compounds of Cr to Ni, VASP's U, which acts on other orbitals than our DFT code's, gave the d states 1 to 9 points more of the valence edge, in one made the lowest empty state another band's, and moved the d states' centre up by up to 0.4 eV and the anion's p down by up to 0.6 in the five where those were compared, while another choice of orbitals often changes a share by 10 to 60% of itself."}, "notes": ["Our DFT code projects the states on free atoms' orbitals, made orthogonal by Löwdin's method, and our own script averages over energy, so counts and shares are approximate.", "A shell's centre is the mean energy of the middle 80% of its filled states, over all its element's atoms, and its marks are the means around their 10% and 90% points. Its count includes its share of the bonds, so a formally empty shell has one too.", "What a shell has below the lowest energy that is counted, as in the 2s bands of N, O and F, is left out, so its count can be short.", "Energies are from the valence-band top, and states are counted down to −12 eV. A shell may have gaps between its marks, so its centre is a mean and needn't be a level. Weight in a distant band can pull a mark far out, and the centre too.", "The U lowers the filled states of the shell that it acts on and raises the empty ones, so these figures depend on its size.", "The shares of the highest filled and the lowest empty state are means over any states that are degenerate with them. Those within 0.3 eV can differ, since a flatter band nearby can outweigh that state.", "The rest of the states lies in shells that aren't named, such as most elements' outer s, or in no orbital, as between the atoms. Most metals' empty p shells aren't projected on, so their neighbours' counts and shares take in part of that weight.", "The remaining notes are on the crystal's structure and ground state.", "In our tests on oxides, the gap in r²SCAN with a U missed measured ones by 0.5 eV on average, and was about as often too wide as too narrow.", "r²SCAN+U can choose the wrong magnetic order, or give one to a crystal that really has none."], "caution": "The crystal's structure or ground state is in some doubt; see the notes after the results.", "structure": {"cell": {"a": 4.979, "b": 5.024, "c": 7.637, "alpha": 70.93, "beta": 71.18, "gamma": 80.05}, "sites": [["Li", "1a", 0, 0, 0], ["Li", "1h", 0.5, 0.5, 0.5], ["Li", "2i", 0.0998, 0.5073, 0.2975], ["Li", "2i", 0.288, 0.4921, 0.8987], ["Cr", "2i", 0.2016, 0.9986, 0.6034], ["Cr", "2i", 0.3962, -0.0014, 0.1943], ["O", "2i", 0.0626, 0.2278, 0.1663], ["O", "2i", 0.15, 0.7748, 0.4416], ["O", "2i", 0.272, 0.2252, 0.7456], ["O", "2i", 0.3705, 0.774, 0.0515], ["O", "2i", 0.449, 0.2243, 0.3494]], "relaxed_in": "r²SCAN+U (U = 1 eV on Cr)", "starting_structure": "a guess, made by putting other elements into another crystal's structure, and relaxing or resizing it with learned potentials"}, "values": {"filled_shells": {"Cr 3d": {"electrons_per_atom": 4.1, "centre_eV": -2.82, "lower_mark_eV": -5.6, "upper_mark_eV": -0.2}, "O 2p": {"electrons_per_atom": 5.1, "centre_eV": -3.42, "lower_mark_eV": -5.4, "upper_mark_eV": -1.4}}, "shares_within_0.3_eV_of_the_valence_band_top_percent": {"Cr 3d": 62, "O 2p": 34, "the rest": 4}, "shares_within_0.3_eV_of_the_conduction_band_bottom_percent": {"Cr 3d": 62, "O 2p": 32, "the rest": 5}, "shares_of_the_highest_filled_state_percent": {"Cr 3d": 56, "O 2p": 42, "the rest": 3}, "shares_of_the_lowest_empty_state_percent": {"Cr 3d": 61, "O 2p": 34, "the rest": 5}}, "ground_state": {"method": "r²SCAN+U", "program": "our DFT code", "energy_above_hull_meV_per_atom": 18, "magnetic_order": "antiferromagnetic"}, "notes_on_the_results": {"notes": ["The remaining notes are on the crystal's structure and ground state.", "The electrons with a U may settle in several states, and this is the lowest that a search found in this cell."]}, "run_times": {"this_property": ["Our DFT code, r²SCAN+U single point with density of states (40 atoms, 120 k-points, 576-point k-mesh for the density of states, spin-polarised): 9.9 min on 16 vCPUs (Intel Xeon)."]}}